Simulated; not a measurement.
{"formula": "AgI", "space_group": "F-43m", "property": "the electronic and static permittivities, Born charges and optical vibrations at Γ", "method": {"name": "the dielectric response, starting from the crystal as relaxed in BLYP", "program": "our DFT code", "run_in": "BLYP", "as_run": ["Our DFT code calculated the response to a field and the vibrations at Γ by perturbation theory in BLYP, for the relaxed crystal. The k-mesh may be coarse for the vibrations. It wasn't refined further, since a small error in their forces would change the static permittivity by under 4%."], "by_quantity": ["birefringence: BLYP, of the electrons alone, at long wavelengths; in size", "refractive index: BLYP, of the electrons alone, at long wavelengths"], "in_general": "Perturbation theory gives the electronic permittivity and, except in most magnets, the Born charges. Where it can't take the ground state's functional, another stands in. Harmonic vibrations give the ions' part. Against measurements, r²SCAN's electronic permittivity was typically 5% off (HSE06's 2%), at worst 31% high or 66% low, and the top frequency 3%. Across 120 crystals, r²SCAN's static permittivity was typically 4% off below 20, and 21% above. Our DFT code gives the electrons' response and force constants. A repeat uses VASP. Our own scripts take slopes where runs give only forces or Berry phases, impose symmetry and sum rules, find the modes, and apply Gonze and Lee's formulas.", "caveats": ["In our tests r²SCAN's ε∞ was 7% above measurement in GaAs, but 29% in Cu₂O, whose band edge has d states."]}, "notes": ["Our DFT code calculated the response to a field and the vibrations at Γ by perturbation theory in BLYP, for the relaxed crystal. The k-mesh may be coarse for the vibrations. It wasn't refined further, since a small error in their forces would change the static permittivity by under 4%."], "caution": "Some of these results are doubtful; see the notes after them.", "values": {"electronic_permittivity": 4.9, "static_permittivity": 8.5, "refractive_index": 2.213, "birefringence": 0, "lowest_optical_vibration_at_Γ_in_cm⁻¹": 75, "highest_vibration_at_Γ_without_the_longitudinal_shift_in_cm⁻¹": 75, "highest_vibration_at_Γ_with_the_longitudinal_shift_in_cm⁻¹": 99}, "structure": {"cell": {"a": 6.817}, "sites": [["Ag", "4a", 0, 0, 0], ["I", "4c", 0.25, 0.25, 0.25]], "relaxed_in": "BLYP", "starting_structure": "a measured one from the Crystallography Open Database"}, "notes_on_the_results": {"notes": ["Electronic permittivity ε∞, with the ions held: 4.90. Well below the gap and above the vibrations, the mean gives a refractive index of 2.213. In BLYP, whose gaps are usually too narrow, the least direct gap is only 1.30 eV, so the index and the figures that follow from it may be too large. In our tests r²SCAN's ε∞ was 7% above measurement in GaAs, but 29% in Cu₂O, whose band edge has d states.", "Born charges in e, as means over directions: Ag +1.38, I −1.38.", "Static permittivity, with the ions free and the cell held: 8.49. The ions' part comes from the vibration at 75 cm⁻¹, whose kinetic energy is 54% Ag and 46% I.", "Optical vibrations at Γ, without the longitudinal shift, in cm⁻¹: 75* (×3). Those marked * are infrared-active. With the field that a long polar wave brings, the highest frequency in any direction is 99 cm⁻¹."], "on_the_method": {"caveats": ["In BLYP, whose gaps are usually too narrow, the least direct gap is only 1.30 eV, so the index and the figures that follow from it may be too large."]}}, "run_times": {"this_calculation": ["Our DFT code, BLYP DFPT Γ-point phonons, permittivity and Born charges with their ground state (2 atoms, 7×7×7 k-mesh, 8×8×8 k-mesh for the field's response in a reduced basis): 19 s on 4 vCPUs (AMD EPYC)."]}}